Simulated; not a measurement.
{"formula": "VRh6Ir", "space_group": "P4/mmm", "property": "Bader charges", "method": {"name": "r²SCAN, with Bader's analysis of the density", "program": "our DFT code", "known_error": "In our tests on over 100 crystals, our DFT code's and VASP's mean charges of an element differed by 0.01 e in the median, and by about 0.3 e at most, in perchlorates, where our DFT code's match a calculation with all the electrons."}, "notes": ["A Bader charge is not an oxidation state: in a salt it's usually smaller, and in an alloy it also counts how the atoms share the space.", "Our own script averages the atoms' charges, and gives any maximum of the density on a bond between two like atoms of a non-metal or metalloid to those atoms.", "Electrons between the atoms, as in an electride, count as an atom's unless the density has a maximum there.", "The values leave out spin–orbit coupling."], "structure": {"cell": {"a": 5.37, "c": 3.79}, "sites": [["V", "1a", 0, 0, 0], ["Rh", "2f", 0, 0.5, 0], ["Rh", "4k", 0.2471, 0.2471, 0.5], ["Ir", "1c", 0.5, 0.5, 0]], "relaxed_in": "r²SCAN", "starting_structure": "a calculated one from the Alexandria database"}, "values": {"mean_charges_e": {"V": 1.27, "Rh": -0.18, "Ir": -0.18}, "mean_basin_volumes_Å3": {"V": 9.2, "Rh": 14.1, "Ir": 15.3}}, "ground_state": {"method": "r²SCAN", "program": "our DFT code", "energy_above_hull_meV_per_atom": 58, "magnetic_order": "none"}, "run_times": {"this_property": ["Our DFT code, r²SCAN single point with Bader charges (8 atoms, 784 k-points): 22 s on 4 vCPUs (AMD EPYC)."]}}